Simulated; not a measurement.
{"formula": "K2Ba2O3", "space_group": "C2/m", "property": "band gap", "method": {"name": "HSE06, without phonons or spin–orbit coupling, but for the values that name the coupling", "program": "dft", "known_error": "In our tests on 150 semiconductors to which it gave 1 to 4 eV, HSE06 missed the measured gap by 0.3 eV on average, and was up to about 1 eV too narrow in ionic ones."}, "notes": ["Coordinates of k are in the reciprocal axes of the conventional cell."], "caution": "The crystal's structure or ground state is in some doubt; see the notes after the results.", "values": {"band_gap_eV": 2.26, "gap_type": "indirect", "valence_top_at": "zone-boundary point k = (0.5, 0.5, −0.5)", "conduction_bottom_at": "Γ", "least_direct_gap_eV": 2.66, "least_direct_gap_at": "Γ", "band_gap_with_spin_orbit_eV": 2.23}, "structure": {"cell": {"a": 13.156, "b": 3.906, "c": 6.727, "beta": 105.27}, "sites": [["K", "4i", 0.1568, 0, 0.3576], ["Ba", "4i", 0.3765, 0, 0.102], ["O", "2a", 0, 0, 0], ["O", "4i", 0.2327, 0, 0.7703]], "relaxed_in": "r²SCAN+rVV10", "starting_structure": "a calculated one from the Alexandria database"}, "ground_state": {"method": "r²SCAN+rVV10", "program": "dft", "energy_above_hull_meV_per_atom": 50, "band_gap_eV": 1.22, "magnetic_order": "none"}, "notes_on_the_results": {"notes": ["The gap with spin–orbit coupling is HSE06's, less the 0.03 eV that the coupling takes from the gap in r²SCAN on this structure.", "The remaining notes are on the crystal's structure and ground state.", "Learned potentials relaxed some other structures of this formula and put them higher, and DFT didn't calculate them, so one may still be lower."]}, "run_times": {"this_property": ["HSE06 single point with band energies (7 atoms, 96 k-points, bands at 3 k-points): 10 s on 16 vCPUs (Intel Xeon).", "r²SCAN single point, 2 runs (7 atoms): 6 s (72 k-points) and 12 s (240 k-points) on 4 vCPUs (Intel Xeon).", "r²SCAN single point with band energies, 2 runs (7 atoms, 72 k-points): 8 s (bands at 19 k-points) and 15 s (bands at 113 k-points) on 4 vCPUs (Intel Xeon).", "r²SCAN+SOC single point with band energies (7 atoms, 72 k-points, with a search for the band edges over many further k-points): 22 s on 16 vCPUs (Intel Xeon).", "Together these used 11 vCPU-minutes.", "Of these, the runs added for a study of the band edges with spin–orbit coupling (methods run: r²SCAN, r²SCAN+SOC) used 8.6 vCPU-minutes.", "A calculation may also rest on runs that weren't added for it."]}}